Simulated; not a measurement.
{"formula": "InGa3P4", "space_group": "P-43m", "property": "point defect", "of": {"defect": "interstitial P"}, "method": {"name": "HSE06 supercell at one k-point, with the atoms held where r²SCAN left them after a search in PBEsol, and corrected for its size", "program": "VASP 6.6.1, with our DFT code for the band gap and the permittivities, and pydefect 0.10.1 for the correction", "known_error": "This sort of defect wasn't checked systematically, but donors' levels deeper than 0.1 eV were 0.3 eV from measured ones on average, and anion vacancies' 0.5 eV."}, "notes": ["VASP then ran HSE06 on six of the defect's structures and on the perfect cell, with the atoms held. Those are the states that were stable in r²SCAN or might become so, and the hybrid hasn't tested any other charge. The valence-band top is the perfect cell's highest level, moved by r²SCAN's step from its k-point to the true top, and the gap of 2.0 eV is HSE06's by our DFT code.", "Each charge's spin was chosen in PBEsol, at a k-point that splits degenerate levels, so a higher one may be the true one. Only its likeliest places were calculated, so a lower one may have been missed. Only the nearest neighbours are listed, so longer bonds may be left out.", "The remaining notes are on the crystal's structure and ground state.", "The gap in r²SCAN is typically 20 to 30% too narrow, by our tests."], "caution": "Some of these results are doubtful; see the notes after them.", "values": {"host_band_gap_eV": 2.04, "stable_charges": [3, 1, 0, -1], "transition_levels": [{"charges": "+3/+1", "above_valence_band_eV": 0.17, "below_conduction_band_eV": 1.87}, {"charges": "+1/0", "above_valence_band_eV": 0.74, "below_conduction_band_eV": 1.3}, {"charges": "0/-1", "above_valence_band_eV": 1.4, "below_conduction_band_eV": 0.65}]}, "structure": {"cell": {"a": 5.566}, "sites": [["In", "1a", 0, 0, 0], ["Ga", "3c", 0, 0.5, 0.5], ["P", "4e", 0.2602, 0.2602, 0.2602]], "relaxed_in": "r²SCAN", "starting_structure": "an ordered model of a disordered alloy, made by putting other elements into a structure from the Materials Project or the Crystallography Open Database and relaxing it with the learned potential PET-OMat"}, "ground_state": {"method": "r²SCAN", "program": "our DFT code", "energy_above_hull_meV_per_atom": 25, "magnetic_order": "none"}, "repeats": [{"of": "the study of a defect in HSE06", "report": ["Our DFT code repeated one HSE06 run for each charge that counts, on the structure that was picked from VASP's runs, with its own PAW files. Counting from the valence-band top, it has (+3/+1) at 0.16 eV (0.17 eV); (+1/0) at 0.73 eV (0.74 eV); (0/−1) at 1.39 eV (1.40 eV). VASP's values are in brackets. The gap, the step from the supercell's k-point to the true valence-band top and the permittivity weren't repeated. Our DFT code's orbitals weren't examined, so VASP's runs decide which states count."], "run_times": {"this_calculation": ["Our DFT code, HSE06 single point, 6 runs (1 k-point): from 24 s (49 atoms, charged cell) to 76 s (49 atoms, spin-polarised) on 16 vCPUs (AMD EPYC), summing to 4.7 min.", "pydefect, finite-size charge corrections, 4 runs: 2 to 3 s each on 4 vCPUs (Intel Xeon), summing to 10 s.", "Our DFT code, r²SCAN single point with band energies (8 atoms, 108 k-points, bands at 26 k-points): 8 s on 4 vCPUs (AMD EPYC).", "Together these used 76 vCPU-minutes."]}}], "notes_on_the_results": {"notes": ["Charges from +3 to −3 were calculated, in a supercell of 48 atoms whose images lie 9.6 Å apart. There, at one mean-value k-point, away from Γ, VASP relaxed 23 defect structures with PBEsol, and then, with r²SCAN, the best at each charge that the defect held. A relaxation stops, often at its first step in the second functional, once it is predicted to gain under 4 meV more in the first or 8 meV in the second, and that gain is counted. One that runs out of steps may have up to 50 meV left. The size correction (after Kumagai and Oba) uses a static permittivity of 11.9.", "As the Fermi level rises through the gap, the defect's charge goes from +3 to +1, then 0, then −1. (+3/+1) lies 0.17 eV above the valence-band top and 1.87 eV below the conduction-band bottom. It takes more than one electron at once (negative U), and there the charge +2 lies 0.31 eV higher. (+1/0) lies 0.74 eV above the valence-band top and 1.30 eV below the conduction-band bottom. (0/−1) lies 1.40 eV above the valence-band top and 0.65 eV below the conduction-band bottom.", "Counting from the valence-band top, the study from r²SCAN's energies, in the same gap, has (+3/+1) at 0.14 eV; (+1/0) at 0.63 eV; (0/−1) at 1.36 eV.", "At a charge of −1, it has 1 P at 2.21 Å, 2 Ga at 2.25 to 2.36 Å and 1 In at 2.70 Å, and one P atom has moved 1.2 Å away from it. At a charge of 0, with one unpaired electron and 70% of the atoms' spin on two P, it has 1 P at 2.10 Å and 1 Ga at 2.25 Å, and one P atom has moved 1.0 Å away from it. At a charge of +1, it has 2 P at 2.21 Å and 1 Ga at 2.23 Å, and one Ga atom has moved 0.9 Å away from it. At a charge of +3, it has 4 P at 2.26 Å.", "That near the valence-band top, and at so high a charge, (+3/+1) may not lie in the gap at all, given the error of the correction for the cell's size."]}, "run_times": {"this_property": ["Our DFT code, r²SCAN single point (8 atoms, 54 k-points): 6 s on 4 vCPUs (AMD EPYC).", "Our DFT code, HSE06 single point with band energies (8 atoms, 54 k-points, bands at 1 k-point): 13 s on 16 vCPUs (AMD EPYC).", "Our DFT code, r²SCAN single point with band energies (8 atoms, 108 k-points, bands at 4 k-points): 6 s on 4 vCPUs (AMD EPYC).", "Our DFT code, r²SCAN DFPT Γ-point phonons, permittivity and Born charges with their ground state (8 atoms, 5×5×5 k-mesh, 7×7×7 k-mesh for the density and further k-points of its own for the field's response): 20 s on 16 vCPUs (AMD EPYC).", "pydefect, finite-size charge corrections, 36 runs: 2 to 3 s each on 4 vCPUs, summing to 74 s.", "Its runs, timed or not, include those on the perfect crystal, and the semilocal search for the defect's structures."]}}